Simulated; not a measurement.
{"fragment": "CH2C(O)CHCO", "formula": "C4H3O2", "face": "Ni(111)", "about": "Part of a network of reactions for the thermal atomic layer deposition of Ni on itself. The slab was cut from the crystal at rev-vdW-DF2's lattice (a = 3.497 Å), and is 6.1 Å thick, with its lowest 50% of atoms held. It's a magnet in rev-vdW-DF2, with up to 0.7 μB on an atom, and the learned potentials that proposed its structures take no spin. In rev-vdW-DF2's tests of this slab with Cl, CO and an adatom, a finer k-mesh than the energies' moved an energy of adsorption by up to 0.01 eV (0.8%), a wider cell (where the site was the same) by 0.007 eV (0.4%), and more held layers by 0.01 eV (0.6%), where the percentages are of those energies' mean size. r²SCAN+rVV10 makes the clean slab a stronger magnet than rev-vdW-DF2 does (0.81 μB an atom against 0.65), and can stand apart on it: counted from CH₄ and H₂, it puts a C atom 0.48 eV higher, against at most 0.13 on the pure metals without spin.", "method": "Plane-wave PAW DFT. rev-vdW-DF2 made the structures and vibrations, from starts that learned potentials proposed, and r²SCAN+rVV10, optB88-vdW and RPBE are single points on those structures. optB88-vdW is close kin to rev-vdW-DF2, so their agreement shows little, and RPBE has no dispersion, so it binds large fragments too weakly. A star marks what is adsorbed. Each fragment is alone in its cell on a clean face, where a film that grows is crowded and rough. Energies are electronic, with no zero-point energy unless they say so. The slab is Ni64, with its lowest 32 atoms held, in a cell of 0.85 nm² by 22.5 Å, with a dipole correction. Its k-mesh is 2×2 shifted for structures and 3×3 shifted for energies, which are extrapolated from a Gaussian smearing of 0.2 eV. Each energy had a search for lower electronic states. rev-vdW-DF2's also tested for a magnet, and the other methods have spin only where it found one. Free molecules and solids were relaxed in rev-vdW-DF2 too, in cells and meshes of their own, and each method has one cutoff for them and the slab. Atoms count as bonded within 1.22 times the sum of their covalent radii plus 0.1 Å, and hollows of different stacking aren't told apart. Wavenumbers are with the slab held still, so by the reduced mass the stretch of a bond to one of its atoms is too low, by up to about half where that atom is much the lighter.", "search": "The learned potential PET-MAD relaxed 112 starts, which were made by docking it at random sites. It then tried 96 changes to the lowest. Another learned potential relaxed 144 more starts. DFT relaxed 5 of the proposed structures.", "known_errors": ["Against 9 binding energies of H, O and small molecules on Ru, Rh and Ir, derived from measurements, the mean absolute error was 0.33 eV (29% of the mean size) in rev-vdW-DF2, 0.49 (43%) in r²SCAN+rVV10, 0.33 (29%) in optB88-vdW and 0.29 (25%) in RPBE. In rev-vdW-DF2, all of them were too strong. RPBE's error is mostly that of NH₃ and two alkanes, which it binds too weakly or not at all. In rev-vdW-DF2, 7 differences between them of over 0.2 eV (0.61 on average) were 25% off, and 100% had the right sign. So rev-vdW-DF2 missed our pass mark (0.2 eV and 25%, with differences under 50% off and 85% right in sign). Trends between faces are barely tested. No measured case had a halogen, a precursor or a large ligand, or was on Mo or a compound.", "A random 75 early fragments were searched again, about three times as hard and from another seed. In rev-vdW-DF2 that found a state over 0.1 eV lower (3% of a mean formation energy) in 6 of them, by at most 0.8 eV. The larger ones among them had had about 50 to 65 starts on PET-MAD, where later ones have 112."], "first_starts_that_became_something_else_on_PET-MAD": {"CH2C(C)OCO* + H*": 1}, "formation_energy_eV": {"reaction": "4 CH4(g) + 2 H2O(g) → CH2C(O)CHCO* + 8.5 H2(g)", "rev-vdW-DF2": 4.78, "r²SCAN+rVV10": 5.01, "optB88-vdW": 4.75, "RPBE": 7.02, "range": "2.27 eV, 42% of their mean size (0.26 eV without RPBE)", "signs": "agree"}, "in_rev-vdW-DF2": {"bonded": "C to 1 Ni (×3); O to 2 Ni; C to 3 Ni; O to 1 Ni", "bonds_to_the_slab_Å": {"C1–Ni(s)": [2.07], "C4–Ni(s)": [1.97], "O5–Ni(s)": [2.03, 2.08], "C6–Ni(s)": [2.1], "C8–Ni(s)": [1.92, 2.03, 2.34], "O9–Ni(s)": [1.97]}, "own_bonds_Å": {"C1–H2": 1.1, "C1–H3": 1.11, "C1–C4": 1.45, "C4–O5": 1.35, "C4–C6": 1.47, "C6–H7": 1.1, "C6–C8": 1.44, "C8–O9": 1.29}, "bader_charge_e": -1.14, "bader_charges_e": {"C1": -0.21, "H2": 0.06, "H3": 0.05, "C4": 0.52, "O5": -1.03, "C6": -0.1, "H7": 0.08, "C8": 0.5, "O9": -1.01}, "work_function_eV": {"clean": 5.33, "with_it": 5.0}, "d_band_centre_of_the_bonded_atoms_when_clean_eV": -1.46, "moment_of_the_cell_μB": {"clean": 41.45, "with_it": 40.33}, "largest_move_of_a_slab_atom_Å": 0.13, "wavenumbers_cm-1": "133 147 168 223 297 310 321 349 396 467 509 567 596 697 753 836 915 966 1060 1150 1230 1279 1360 1365 2884 3016 3025", "poses_and_their_eV_above_it_on_the_structures_mesh": [["C to 1 Ni (×3); O to 2 Ni; C to 3 Ni; O to 1 Ni", 0.0], ["C to 1 Ni (×3); O to 2 Ni; C to 2 Ni; O to 1 Ni", 0.16], ["C to 1 Ni (×4); O to 2 Ni", 0.17], ["C to 1 Ni (×3); O to 1 Ni (×2); C to 3 Ni", 0.18]], "structure_Å": "C1 0.00 0.00 1.78; H2 -0.80 0.59 2.25; H3 -0.02 -1.07 2.07; C4 1.33 0.58 1.79; O5 2.39 -0.26 1.68; C6 1.61 2.00 2.00; H7 2.40 2.26 2.72; C8 0.72 3.04 1.55; O9 0.72 4.25 1.99; Ni(s) 0.70 0.57 -0.08; Ni(s) 3.34 0.55 0.07; Ni(s) 2.08 -1.57 0.09; Ni(s) 2.07 2.69 0.06; Ni(s) 0.80 4.90 0.13; Ni(s) -0.45 2.74 0.06"}, "run_times": ["a search for a fragment's poses with the learned potential PET-MAD (73 atoms): 514 s on 16 vCPUs (AMD EPYC).", "relaxations with a learned potential, and not DFT (73 atoms): 11 s on one shared H100.", "rev-vdW-DF2 relaxation of a slab, 6 runs (64 to 73 atoms): 78 to 475 s each on 16 vCPUs (AMD EPYC, Intel Xeon).", "rev-vdW-DF2 single point on a slab, with a search for lower electronic states, 3 runs (64 to 73 atoms): 145 to 168 s each on 16 vCPUs (AMD EPYC, Intel Xeon).", "r²SCAN+rVV10 single point on a slab, with a search for lower electronic states, 2 runs (64 to 73 atoms): 550 to 1,361 s each on 16 vCPUs (Intel Xeon).", "optB88-vdW single point on a slab, with a search for lower electronic states, 2 runs (64 to 73 atoms): 158 to 243 s each on 16 vCPUs (AMD EPYC).", "RPBE single point on a slab, with a search for lower electronic states, 2 runs (64 to 73 atoms): 153 to 316 s each on 16 vCPUs (AMD EPYC, Intel Xeon).", "rev-vdW-DF2 force constants of an adsorbate by finite differences in the DFT code, 2 runs (73 atoms): 709 to 738 s each on 16 vCPUs (AMD EPYC, Intel Xeon)."]}